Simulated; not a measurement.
{"formula": "Rb2BaPaS4", "space_group": "P2/m", "property": "relaxed structure and formation energy", "method": {"name": "r²SCAN+rVV10", "program": "dft", "known_error": "On compounds of Pa to Cm in our tests, with or without rVV10, it missed over 50 measured formation enthalpies by 0.07 to 0.08 eV per atom and 147 volumes by 2.2% on average. Its competing phases and elements may have used any of our builds. Put on one zero, their energies agreed within 0.13 meV per atom in nine of ten, but about one magnetic run in fifty ended in another state."}, "notes": ["A learned potential took the relaxation's first steps, and DFT finished it. No distortion of lower symmetry was looked for, except any that an order of spins or orbitals brings, so the crystal may be unstable against one.", "The values with spin–orbit coupling rest on a further run, with no atom moved and the spins started along c. All the others leave it out. With Pa to Cm we haven't tested the coupling's effect on the formation energy against measurement, and it can differ much between functionals and between programs.", "The hull is built from a list of measured and predicted phases of these elements, in the same method. Most of those were relaxed by a learned potential and then loosely by DFT, which in a few left the potential's cell as it was.", "In our tests the cohesive energies of Th to Cm missed by up to 1 eV per atom.", "A label such as Rb1 counts that element's sites, in the structure's order.", "The formation energy is relative to bcc Rb, bcc Ba, tetragonal Pa and orthorhombic S₈.", "Our list of phases has no other structure of this formula, so none was compared.", "Few compounds of Pa have been made, so a missing competing phase is likelier than usual.", "A partly filled 5f shell has several states in r²SCAN, and a calculation can end in one that is up to 0.1 eV per atom above the lowest, with another gap and another ranking of the magnetic orders.", "The moments on protactinium are the spins alone, without the orbital moment, which opposes the spin and is usually as large or larger. The real moments on protactinium, and their order, may be quite different, or they may vanish.", "Protactinium has no stable isotope, so this crystal is radioactive.", "With spin–orbit coupling a gap in r²SCAN+rVV10 is usually too narrow, so it needn't be nearer the real one than the gap without.", "r²SCAN+rVV10 can choose the wrong magnetic order, or give one to a crystal that really has none."], "caution": "Some of these results are doubtful; see the notes after them.", "values": {"formation_energy_eV_per_atom": -1.921, "energy_above_hull_meV_per_atom": 16, "cohesive_energy_eV_per_atom": 4.8, "band_gap_eV": 0.63, "gap_is_direct": false, "least_direct_gap_eV": 0.72, "density_g_per_cm3": 4.44, "volume_Å3_per_atom": 31.19, "magnetic_order": "ferromagnetic", "kind_of_order_is_decided_in_this_method": false, "net_moment_μB_per_formula_unit": 1.0, "formation_energy_with_spin_orbit_eV_per_atom": -1.919, "band_gap_with_spin_orbit_eV": 0.48, "dimensions_of_bonding": 3, "is_polar": false, "nearest_neighbours_Å": {"Pa–S": 2.71, "Ba–S": 3.09, "Rb–S": 3.26}, "neighbours": {"Rb1": "6 S (4 at 3.48 and 2 at 3.63 Å) [RbS₆ octahedron, angles 76 to 104°]", "Rb2": "6 S (4 at 3.26 and 2 at 3.27 Å) [RbS₆ octahedron, angles 74 to 106°]", "Ba": "6 S (4 at 3.09 and 2 at 3.13 Å) [BaS₆ octahedron, angles 78 to 102°]", "Pa": "6 S (2 at 2.71 and 4 at 2.83 Å) [PaS₆ octahedron, angles 81 to 99°]", "S1": "1 Pa at 2.71 Å, 2 Ba at 3.09 Å and 3 Rb (2 at 3.26 and 1 at 3.63 Å)", "S2": "2 Pa at 2.83 Å (99° apart), 1 Ba at 3.13 Å and 3 Rb (1 at 3.27 and 2 at 3.48 Å)"}, "lowest_mixture_of_other_formulas": [{"formula": "Rb2PaS3", "space_group": "C2/m", "share_of_atoms": 0.75, "formation_energy_eV_per_atom": -1.767, "structure_is_from": "Alexandria"}, {"formula": "BaS", "space_group": "Fm-3m", "share_of_atoms": 0.25, "formation_energy_eV_per_atom": -2.448, "structure_is_from": "the Materials Project"}], "energy_above_that_mixture_meV_per_atom": 16}, "structure": {"cell": {"a": 7.657, "b": 4.302, "c": 7.975, "beta": 108.22}, "sites": [["Rb", "1a", 0, 0, 0], ["Rb", "1e", 0.5, 0.5, 0], ["Ba", "1f", 0, 0.5, 0.5], ["Pa", "1g", 0.5, 0, 0.5], ["S", "2m", 0.275, 0, 0.7034], ["S", "2n", 0.2944, 0.5, 0.3028]], "relaxed_in": "r²SCAN+rVV10", "before_relaxation": {"source": "a calculated one from the Alexandria database", "space_group": "P2/m", "cell": {"a": 7.725, "b": 4.323, "c": 8.095, "beta": 108.24}, "sites": [["Rb", "1a", 0, 0, 0], ["Rb", "1e", 0.5, 0.5, 0], ["Ba", "1f", 0, 0.5, 0.5], ["Pa", "1g", 0.5, 0, 0.5], ["S", "2m", 0.2774, 0, 0.7006], ["S", "2n", 0.2968, 0.5, 0.3059]]}}, "notes_on_the_results": {"notes": ["Another state ties with parallel spins, which are shown by convention.", "Through its 6 S, Ba shares edges with 2 Ba and 4 Pa. Through its 6 S, Pa shares edges with 4 Ba and 2 Pa. That count leaves out Rb.", "The magnetic order is undecided, since the lowest states are too close to rank with confidence.", "The magnetic order is in doubt, since the runs that ranked the orders may have filled the orbitals differently.", "The band gap is indirect, from the zone-boundary point k = (0.5, 0.5, −0.5) to Γ. Both edges of the gap belong to the majority spin. The least direct gap within one spin lies at the zone-boundary point k = (0, 0.5, 0.5). r²SCAN puts the filled 5f levels of protactinium too high and the empty ones too low, so the real gap may be much wider than r²SCAN's. Here k is in the reciprocal axes of the conventional cell.", "Spin–orbit coupling changes the gap by at most a third, and on average narrows the direct gaps by under a third of the least one, so the bands are taken not to be inverted by it."]}, "run_times": {"relaxation_and_ground_state": ["The learned potential PET-MAD, first guess at the structure, which DFT may not use (8 atoms): 16 s on 4 vCPUs (AMD EPYC).", "r²SCAN+rVV10 single point, 5 runs (8 atoms): from 7 s (50 k-points, light settings) to 39 s (36 k-points, spin-polarised) on 4 vCPUs (Intel Xeon), summing to 89 s.", "r²SCAN+rVV10 single point (16 atoms, 30 k-points, spin-polarised, light settings): 9 s on 16 vCPUs (Intel Xeon).", "r²SCAN+rVV10 relaxation, 3 runs (spin-polarised): from 1.7 min to 4.3 min (both of those: 16 atoms, 48 k-points, 3 steps) on 16 vCPUs (Intel Xeon), summing to 8.7 min.", "r²SCAN+rVV10 single point, 11 runs (spin-polarised): from 17 s (16 atoms, 24 k-points, light settings) to 2.1 min (16 atoms, 84 k-points) on 16 vCPUs, summing to 8.6 min.", "r²SCAN+rVV10 single point, 3 runs (8 atoms, spin-polarised, light settings): from 29 s (50 k-points) to 49 s (60 k-points) on 4 vCPUs (Intel Xeon), summing to 1.8 min.", "r²SCAN+rVV10 single point with band energies, 2 runs (8 atoms, 144 k-points, spin-polarised): 33 s (bands at 15 k-points) and 41 s (bands at 144 k-points) on 16 vCPUs (Intel Xeon).", "r²SCAN+rVV10 single point with band energies (8 atoms, 50 k-points, bands at 17 k-points, spin-polarised): 1.7 min on 4 vCPUs (Intel Xeon).", "r²SCAN+rVV10+SOC single point with band energies, 2 runs (8 atoms, 50 k-points): 20 s (bands at 17 k-points) and 24 s (with a search for the band edges over many further k-points) on 16 vCPUs (Intel Xeon).", "Together these used 5.5 vCPU-hours."]}}